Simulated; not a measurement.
{"formula": "CaAu2GeS4", "space_group": "I222", "property": "effective masses", "method": {"name": "r²SCAN+rVV10 without spin–orbit coupling or phonons, as the bare bands' conductivity masses, averaged over each edge's carriers at 300 K", "program": "The DFT code and BoltzTraP2 26.3.1", "known_error": "In our tests against HSE06 with spin–orbit coupling, r²SCAN's mean masses were 8% off for the electrons of 12 semiconductors and 13% off for the holes of nine, which were mostly too light."}, "notes": ["The layers lie in the ab plane.", "A carrier's mass is the harmonic mean over directions.", "The distance to the next band is the least at one k-point, among the states within 0.1 eV of the edge.", "Spin–orbit coupling on its heavy atoms can change the masses markedly.", "Coordinates of k are in the reciprocal axes of the conventional cell.", "The remaining notes are on the crystal's structure and ground state.", "The gap in r²SCAN+rVV10 is typically 20 to 30% too narrow, by our tests."], "structure": {"cell": {"a": 6.297, "b": 6.92, "c": 8.454}, "sites": [["Ca", "2a", 0, 0, 0], ["Au", "4h", 0.5, 0.2836, 0], ["Ge", "2d", 0, 0.5, 0], ["S", "8k", 0.1973, 0.3074, 0.1552]], "relaxed_in": "r²SCAN+rVV10", "starting_structure": "a calculated one from the Alexandria database"}, "values": {"electron_mass_mₑ": 0.31, "electron_masses_by_direction_mₑ": {"along b": 0.23, "along a": 0.28, "along c": 0.58}, "electron_mass_within_layers_mₑ": 0.25, "electron_density_of_states_mass_mₑ": 0.33, "effective_density_of_conduction_states_at_300_K_per_cm3": 4.7e+18, "conduction_bottom_at": "Γ", "distance_to_the_next_conduction_band_eV": 1.4, "hole_mass_mₑ": 0.55, "hole_masses_by_direction_mₑ": {"along b": 0.37, "along c": 0.48, "along a": 1.7}, "hole_mass_within_layers_mₑ": 0.6, "hole_density_of_states_mass_mₑ": 0.66, "effective_density_of_valence_states_at_300_K_per_cm3": 1.4e+19, "valence_top_at": "zone-boundary point k = (0, 0, 1)", "distance_to_the_next_valence_band_eV": 0.88}, "ground_state": {"method": "r²SCAN+rVV10", "program": "dft", "energy_above_hull_meV_per_atom": 59, "magnetic_order": "none"}, "run_times": {"this_property": ["r²SCAN+rVV10 single point with band energies (8 atoms, 4×4×4 k-mesh, bands at 58 k-points): 16 s on 4 vCPUs (AMD EPYC).", "r²SCAN+rVV10 single point with band energies, 5 runs (8 atoms, 4×4×4 k-mesh): from 10 s (bands at 211 k-points) to 16 s (bands at 188 k-points) on 16 vCPUs (AMD EPYC), summing to 63 s.", "BoltzTraP2, band interpolation and Boltzmann transport (8 atoms, 2 bands, 540 irreducible k-points): 16 s on 4 vCPUs (Intel Xeon).", "Together these used 19 vCPU-minutes."]}}